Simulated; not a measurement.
{"formula": "KLaTe2", "space_group": "R-3m", "property": "electronic permittivity and Born charges", "method": {"name": "HSE06 perturbation theory, with the ions held, on the structure from r²SCAN+rVV10", "program": "dft", "known_error": "In our tests of HSE06 on 19 crystals without moments, the electronic permittivity was typically 2% from the measured one, and at worst 35% too low."}, "notes": ["Those differ slightly, which adds to the error of any difference between the runs, and can by itself fail a check.", "The indices and the reflectance, at normal incidence, hold well below the gap and above the vibrations, and the polarisability is by Clausius and Mossotti's relation. A single permittivity is a mean over directions, and the single index and the reflectance follow from the mean electronic permittivity. The principal indices are listed lowest first, and the birefringence is their spread.", "Tensors have x along a and y in the plane of a and b, and a Born tensor is that of the atom at its site's listed position, with a row for each direction of the field.", "The structure's stability wasn't tested in HSE06.", "The values leave out spin–orbit coupling.", "The remaining notes are on the crystal's structure and ground state.", "The gap in r²SCAN+rVV10 is typically 20 to 30% too narrow, by our tests.", "With spin–orbit coupling a gap in r²SCAN+rVV10 is usually too narrow, so it needn't be nearer the real one than the gap without."], "caution": "Some of these results are doubtful; see the notes after them.", "structure": {"cell": {"a": 4.686, "c": 24.219}, "sites": [["K", "3a", 0, 0, 0], ["La", "3b", 0, 0, 0.5], ["Te", "6c", 0, 0, 0.2402]], "relaxed_in": "r²SCAN+rVV10", "starting_structure": "a measured one from the Crystallography Open Database"}, "values": {"electronic_permittivity": 5.49, "refractive_index": 2.34, "principal_refractive_indices": [2.125, 2.445, 2.445], "birefringence": 0.32, "reflectance_below_the_gap": 0.161, "electronic_polarisability_Å3_per_formula_unit": 22.0, "electronic_permittivity_tensor": [[5.98, 0, 0], [0, 5.98, 0], [0, 0, 4.51]], "born_charges_e": [{"site": "K", "mean": 1.26, "tensor": [[1.03, 0, 0], [0, 1.03, 0], [0, 0, 1.72]]}, {"site": "La", "mean": 3.59, "tensor": [[4.45, 0, 0], [0, 4.45, 0], [0, 0, 1.88]]}, {"site": "Te", "mean": -2.43, "tensor": [[-2.74, 0, 0], [0, -2.74, 0], [0, 0, -1.8]]}]}, "ground_state": {"method": "r²SCAN+rVV10", "program": "dft", "energy_above_hull_meV_per_atom": 0, "magnetic_order": "none"}, "notes_on_the_results": {"notes": ["The field's k-mesh was a little too coarse. So HSE06's response is corrected by two thirds of the change that r²SCAN shows from that mesh to a converged one, since HSE06's electronic permittivity changed by about that share in our tests. Uncorrected, the mean electronic permittivity is 5.35."]}, "run_times": {"this_property": ["HSE06 single point (4 atoms, 32 k-points): 9 s on 16 vCPUs (Intel Xeon).", "HSE06 DFPT permittivity and Born charges with their ground state (4 atoms, 32 k-points): 94 s on 16 vCPUs (AMD EPYC).", "r²SCAN DFPT permittivity and Born charges with their ground state (4 atoms, 32 k-points): 46 s on 4 vCPUs (Intel Xeon).", "r²SCAN DFPT permittivity and Born charges with their ground state (4 atoms, 108 k-points, further k-points of its own for the field's response): 37 s on 4 vCPUs (AMD EPYC).", "Together these used 33 vCPU-minutes."]}}